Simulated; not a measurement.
{"material": "amorphous Ba₀.₅Ge₀.₅O₁.₀₉N₀.₂₇ on GaN", "family": "amorphous insulators on GaN and silicon carbide", "design": {"channel": "GaN", "host": "Ba", "guest": "Ge", "share": 0.5, "nitrogen": 0.2}, "what": "one cell of amorphous Ba₀.₅Ge₀.₅O₁.₀₉N₀.₂₇", "formula": "Ba22Ge22N12O48", "method": "Quenched from the melt with the learned potential PET-MAD, which also gave the vibrations, and relaxed with its cell in r²SCAN (our DFT code). The gap with vibrations is from one snapshot, so its difference from the gap at rest is noisy. A gap is at Γ. It passes over one filled level for every 20 anions, and up to as many empty ones that are spread over fewer than ten atoms. The optical permittivity is from r²SCAN in VASP.", "check_against_measurements": {"summary": "Barriers for holes were compared with 18 photoemission values from three groups, mostly of simple oxides on GaN. A change of insulator within one group's values was 0.63 eV off, against 1.03 eV for predicting no change, but among the metal oxides alone it was hardly better than predicting no change. Barriers for electrons failed the same check (1.6 eV off, no better than no change), and oxynitrides, the interface's own dipole and the other properties are unchecked.", "properties": {"barrier for holes": {"bar": "missed, with an error in a change of 0.63 eV, where 0.5 was allowed and predicting no change gives 1.03", "least_change_taken_as_resolved": "0.65 eV"}}, "failed": {"barrier for electrons": "an error in a change of 1.63 eV, against a bar of 0.50 and 1.60 for predicting no change"}}, "known_limit": "Against 12 measured cases on GaN and SiC, ten of this method's conduction edges were within about 0.8 eV, as often high as low. MgO's was about 3 eV too low, and that of an oxide of Al and Ti 1.5 eV too high. So a change in the barrier for electrons between insulators was no better than predicting none.", "caveats": ["By our own rule, a cell is partly crystallised if its cations' strongest Bragg peak is over half a perfect crystal's. Glassy ones have 0.15 to 0.4 of it, and some lie between.", "The hybrid's gaps of these glasses can miss those of real films by about 2 eV either way. Silica's is 9.9 eV against a measured 8.9 (Afanas'ev and Stesmans, 2000), and MgO's barriers on GaN are 2.3 eV for holes and 0.1 for electrons, against a measured 1.2 and 2.8 (Supardan and colleagues, 2019)."], "quench_ps": 13.8, "partly_crystallised": false, "density_g_cm3": 4.923, "optical_permittivity_zz": 3.342, "gap_ev": {"r2scan": 3.032, "hse06": 3.923, "dielectric_dependent_pbe0": 5.08, "dielectric_dependent_pbe0_with_vibrations": 4.526}, "cations": {"Ba": {"anions_around": 6.182, "median_bond_angstrom": 2.774}, "Ge": {"anions_around": 4.0, "median_bond_angstrom": 1.783}}, "largest_force_left_ev_angstrom": 0.051, "structure_from_learned_potential": {"lattice_angstrom": [[12.489, 0.0, 0.0], [0.0, 12.489, 0.0], [0.0, 0.0, 12.489]], "sites_fractional": [["O", 0.7872, 0.6617, 0.3412], ["Ba", 0.9469, 0.7071, 0.2134], ["Ba", 0.0557, 0.9408, 0.4277], ["Ba", 0.7876, 0.3624, 0.2096], ["O", 0.8273, 0.0749, 0.504], ["O", 0.6119, 0.6997, 0.5727], ["Ge", 0.1298, 0.6326, 0.4008], ["Ba", 0.9334, 0.188, 0.8065], ["Ba", 0.4507, 0.2821, 0.124], ["Ge", 0.7173, 0.1556, 0.5278], ["O", 0.2624, 0.2526, 0.0592], ["N", 0.1067, 0.8076, 0.8366], ["Ba", 0.1629, 0.1963, 0.2407], ["Ge", 0.3354, 0.0038, 0.9622], ["O", 0.0121, 0.3476, 0.2077], ["O", 0.5393, 0.9035, 0.5554], ["O", 0.091, 0.7596, 0.362], ["O", 0.1124, 0.337, 0.4024], ["Ba", 0.4115, 0.7567, 0.3899], ["O", 0.7267, 0.6345, 0.9681], ["Ge", 0.8499, 0.5698, 0.9929], ["Ba", 0.3056, 0.3951, 0.4356], ["O", 0.3739, 0.6716, 0.1798], ["O", 0.5339, 0.8048, 0.002], ["N", 0.7589, 0.2869, 0.5654], ["Ge", 0.0206, 0.8818, 0.7415], ["O", 0.2589, 0.9539, 0.0674], ["Ge", 0.495, 0.2136, 0.4366], ["O", 0.4926, 0.3324, 0.5112], ["Ba", 0.7366, 0.5059, 0.4767], ["N", 0.8749, 0.455, 0.9043], ["O", 0.6765, 0.4681, 0.6853], ["Ge", 0.7516, 0.3491, 0.6922], ["N", 0.9613, 0.6687, 0.9869], ["Ge", 0.9915, 0.7188, 0.8596], ["N", 0.7109, 0.2644, 0.8034], ["O", 0.3476, 0.4408, 0.2165], ["Ba", 0.7563, 0.8428, 0.9793], ["O", 0.0384, 0.0166, 0.7209], ["Ge", 0.2872, 0.5682, 0.2249], ["N", 0.5673, 0.8115, 0.7747], ["Ge", 0.1884, 0.3618, 0.7329], ["Ge", 0.4681, 0.7924, 0.8781], ["O", 0.6654, 0.0123, 0.0566], ["Ge", 0.0153, 0.4102, 0.3329], ["O", 0.8973, 0.8279, 0.8037], ["Ba", 0.4857, 0.378, 0.7197], ["O", 0.3902, 0.6731, 0.8821], ["O", 0.899, 0.3893, 0.6909], ["Ba", 0.5992, 0.0599, 0.853], ["O", 0.0961, 0.6172, 0.5433], ["N", 0.3995, 0.1954, 0.3227], ["Ge", 0.3457, 0.0716, 0.3925], ["N", 0.4241, 0.1068, 0.5154], ["O", 0.6288, 0.168, 0.4131], ["O", 0.8788, 0.914, 0.3246], ["O", 0.1251, 0.2569, 0.6683], ["O", 0.3596, 0.8902, 0.8803], ["O", 0.6337, 0.0928, 0.6292], ["Ba", 0.9666, 0.2433, 0.5231], ["O", 0.2817, 0.4413, 0.6667], ["O", 0.0215, 0.815, 0.6127], ["O", 0.4455, 0.0798, 0.9962], ["O", 0.0934, 0.4382, 0.8084], ["O", 0.0759, 0.2176, 0.9449], ["Ba", 0.5037, 0.9372, 0.1655], ["Ge", 0.6816, 0.3239, 0.9304], ["Ba", 0.7383, 0.8462, 0.4546], ["Ge", 0.7614, 0.1141, 0.0559], ["N", 0.6935, 0.2449, 0.0486], ["O", 0.0377, 0.0392, 0.2233], ["Ba", 0.0718, 0.4395, 0.041], ["Ge", 0.6657, 0.6622, 0.2734], ["O", 0.2098, 0.083, 0.4325], ["Ba", 0.0559, 0.9979, 0.0018], ["O", 0.2729, 0.3003, 0.8336], ["Ba", 0.2451, 0.0825, 0.6668], ["O", 0.5677, 0.4037, 0.939], ["O", 0.8681, 0.5228, 0.1233], ["O", 0.8471, 0.078, 0.9497], ["Ba", 0.2454, 0.747, 0.0286], ["Ge", 0.5208, 0.7839, 0.6393], ["O", 0.9053, 0.9002, 0.1058], ["Ba", 0.729, 0.6572, 0.7432], ["N", 0.2627, 0.591, 0.3713], ["Ge", 0.5068, 0.0322, 0.6054], ["O", 0.8905, 0.3878, 0.3926], ["O", 0.0316, 0.5504, 0.3352], ["O", 0.828, 0.1097, 0.1829], ["O", 0.3882, 0.7488, 0.6123], ["Ge", 0.9052, 0.9916, 0.2132], ["O", 0.6355, 0.5298, 0.2408], ["O", 0.3714, 0.949, 0.3342], ["O", 0.4418, 0.0461, 0.7271], ["Ba", 0.5309, 0.5936, 0.0544], ["Ge", 0.2144, 0.2179, 0.9354], ["Ba", 0.2509, 0.6553, 0.7159], ["N", 0.5955, 0.7811, 0.2774], ["N", 0.9772, 0.6196, 0.7454], ["O", 0.8542, 0.667, 0.5587], ["Ge", 0.9816, 0.6749, 0.6067], ["O", 0.2429, 0.0853, 0.8864], ["O", 0.175, 0.5837, 0.1392], ["Ge", 0.9545, 0.4789, 0.7879]]}, "structure_after_r2scan": {"lattice_angstrom": [[11.719, 0.056, 0.724], [0.056, 12.366, -0.33], [0.724, -0.33, 12.985]], "sites_fractional": [["O", 0.7614, 0.6326, 0.3452], ["Ba", 0.937, 0.7018, 0.2253], ["Ba", 0.0548, 0.9654, 0.4245], ["Ba", 0.7926, 0.3244, 0.2334], ["O", 0.9095, 0.1253, 0.4765], ["O", 0.5397, 0.6773, 0.5416], ["Ge", 0.1011, 0.6482, 0.4187], ["Ba", 0.9467, 0.1846, 0.8115], ["Ba", 0.4845, 0.2834, 0.1032], ["Ge", 0.7655, 0.1611, 0.4972], ["O", 0.2723, 0.27, 0.056], ["N", 0.0967, 0.7782, 0.8421], ["Ba", 0.1795, 0.1963, 0.2321], ["Ge", 0.3454, 0.0272, 0.9547], ["O", 0.0192, 0.363, 0.2074], ["O", 0.5329, 0.8943, 0.5319], ["O", 0.0191, 0.7642, 0.4099], ["O", 0.1515, 0.3634, 0.3737], ["Ba", 0.438, 0.7655, 0.3722], ["O", 0.7132, 0.6346, 0.9599], ["Ge", 0.8174, 0.5567, 0.0076], ["Ba", 0.3678, 0.4403, 0.374], ["O", 0.342, 0.7383, 0.1715], ["O", 0.5321, 0.8312, 0.963], ["N", 0.7146, 0.2692, 0.5846], ["Ge", 0.0054, 0.8612, 0.7708], ["O", 0.2627, 0.9871, 0.0653], ["Ge", 0.5352, 0.2233, 0.4114], ["O", 0.5169, 0.3501, 0.4776], ["Ba", 0.7042, 0.484, 0.4867], ["N", 0.8469, 0.4309, 0.9223], ["O", 0.6559, 0.4465, 0.7071], ["Ge", 0.7426, 0.329, 0.705], ["N", 0.9513, 0.635, 0.9984], ["Ge", 0.9685, 0.6979, 0.878], ["N", 0.719, 0.2492, 0.8181], ["O", 0.3499, 0.505, 0.1847], ["Ba", 0.7427, 0.8272, 0.0454], ["O", 0.044, 0.9945, 0.7625], ["Ge", 0.2662, 0.6237, 0.2213], ["N", 0.5522, 0.811, 0.7398], ["Ge", 0.1958, 0.3541, 0.7453], ["Ge", 0.4552, 0.8039, 0.8571], ["O", 0.6535, 0.0194, 0.0923], ["Ge", 0.0241, 0.4155, 0.335], ["O", 0.8741, 0.8144, 0.8481], ["Ba", 0.4805, 0.3053, 0.6729], ["O", 0.3703, 0.6884, 0.8783], ["O", 0.8993, 0.3722, 0.6995], ["Ba", 0.6345, 0.0293, 0.8407], ["O", 0.0788, 0.6085, 0.5538], ["N", 0.4319, 0.2011, 0.3138], ["Ge", 0.3613, 0.0928, 0.3969], ["N", 0.4637, 0.1205, 0.4987], ["O", 0.6883, 0.1917, 0.3849], ["O", 0.855, 0.9172, 0.3194], ["O", 0.1483, 0.2306, 0.7003], ["O", 0.3503, 0.9154, 0.8622], ["O", 0.6995, 0.0359, 0.5398], ["Ba", 0.0484, 0.2721, 0.5295], ["O", 0.2825, 0.428, 0.6601], ["O", 0.9865, 0.8043, 0.6448], ["O", 0.4679, 0.0933, 0.9774], ["O", 0.0824, 0.4364, 0.8156], ["O", 0.0726, 0.2372, 0.958], ["Ba", 0.462, 0.9332, 0.1521], ["Ge", 0.715, 0.3312, 0.9401], ["Ba", 0.7583, 0.805, 0.4664], ["Ge", 0.7622, 0.1095, 0.0571], ["N", 0.7227, 0.2496, 0.0531], ["O", 0.0511, 0.0367, 0.2413], ["Ba", 0.091, 0.452, 0.045], ["Ge", 0.6712, 0.5994, 0.2474], ["O", 0.2153, 0.118, 0.4421], ["Ba", 0.0466, 0.02, 0.9915], ["O", 0.2808, 0.3315, 0.849], ["Ba", 0.2737, 0.0134, 0.6893], ["O", 0.5936, 0.4126, 0.9798], ["O", 0.7916, 0.5311, 0.1415], ["O", 0.8395, 0.053, 0.9414], ["Ba", 0.206, 0.7754, 0.0248], ["Ge", 0.487, 0.7888, 0.6219], ["O", 0.9466, 0.8858, 0.1116], ["Ba", 0.6853, 0.6389, 0.767], ["N", 0.2483, 0.6385, 0.365], ["Ge", 0.5484, 0.0334, 0.5694], ["O", 0.9029, 0.3715, 0.4106], ["O", 0.0186, 0.5574, 0.3462], ["O", 0.8605, 0.1015, 0.1571], ["O", 0.3366, 0.8055, 0.6313], ["Ge", 0.9182, 0.9855, 0.2156], ["O", 0.6068, 0.4764, 0.2874], ["O", 0.3701, 0.9601, 0.3439], ["O", 0.4988, 0.071, 0.6981], ["Ba", 0.5014, 0.6058, 0.0482], ["Ge", 0.2212, 0.2385, 0.9399], ["Ba", 0.2458, 0.6394, 0.7118], ["N", 0.6066, 0.7147, 0.2012], ["N", 0.9404, 0.6044, 0.7632], ["O", 0.8225, 0.6499, 0.5865], ["Ge", 0.9536, 0.6622, 0.6314], ["O", 0.2577, 0.1072, 0.8826], ["O", 0.1461, 0.6235, 0.1499], ["Ge", 0.9344, 0.4633, 0.8007]]}, "run_times": ["r²SCAN and HSE06 on the channel's crystal in our DFT code (4 atoms): 11 s on 16 vCPUs (Intel Xeon).", "melt, quench and vibrations of the glass with PET-MAD, 6 runs (104 atoms): 1,590 to 1,900 s each on 4 vCPUs (AMD EPYC).", "r²SCAN relaxation of the glass in our DFT code, 5 runs (104 atoms): 403 to 1,474 s each on 16 vCPUs (AMD EPYC, Intel Xeon).", "levels of the glass in our DFT code, once with HSE06 and twice with dielectric-dependent PBE0, 5 runs (104 atoms): 392 to 840 s each on 16 vCPUs (AMD EPYC, Intel Xeon).", "r²SCAN relaxation of the glass in our DFT code, with no result: 1,217 s on 16 vCPUs (Intel Xeon).", "melt and quench of the insulator on the channel with PET-MAD, 10 runs (285 atoms): 791 to 2,849 s each on 16 vCPUs (AMD EPYC, Intel Xeon).", "r²SCAN relaxation of the stack in our DFT code, 10 runs (375 atoms): 544 to 3,599 s each on 16 vCPUs (AMD EPYC, Intel Xeon)."]}